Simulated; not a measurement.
{"formula": "NaCl", "space_group": "Fm-3m", "property": "sound speeds, the Debye temperature, and rough estimates of the thermal conductivity", "method": {"name": "Christoffel's equation for sound, starting from the crystal as relaxed in rev-vdW-DF2", "program": "VASP 6.6.1", "run_in": "rev-vdW-DF2", "by_quantity": ["Debye temperature, longitudinal speed of sound, transverse speed of sound: rev-vdW-DF2, from the elastic constants"], "in_general": "The elastic constants, from strained cells in the ground state's own method, give the speeds and the Debye temperature. Cahill's model gives the conductivity of a glass, and Slack's formula a rough one for the crystal, with no scattering calculated and the anharmonicity guessed from Poisson's ratio. In our test on 51 measured crystals, with r²SCAN's elastic constants, Slack's was typically off by a factor of 2.6, either way. The ground state's own program gives the stresses. Our own scripts fit the elastic constants to them, and apply the published formulas."}, "values": {"longitudinal_sound_speed_of_a_polycrystal_in_km/s": 4.68, "shear_sound_speed_of_a_polycrystal_in_km/s": 2.73, "Debye_mean_of_the_sound_speeds_in_km/s": 3.0, "highest_sound_speed_in_any_direction_in_km/s": 5.12, "lowest_sound_speed_in_any_direction_in_km/s": 2.41, "acoustic_impedance_of_a_polycrystal_in_MRayl": 10.2, "Debye_temperature_from_the_elastic_constants_in_K": 318, "least_lattice_thermal_conductivity_at_300_K_by_Cahill's_model_in_W/(m_K)": 0.67, "lattice_thermal_conductivity_at_300_K_by_Slack's_formula_in_W/(m_K)": 8.2}, "structure": {"cell": {"a": 5.62}, "sites": [["Na", "4a", 0, 0, 0], ["Cl", "4b", 0.5, 0.5, 0.5]], "relaxed_in": "rev-vdW-DF2", "starting_structure": "a measured one from the Crystallography Open Database"}, "notes_on_the_results": {"notes": ["Sound, from the elastic constants by VASP's rev-vdW-DF2: in a polycrystal 4.68 km/s lengthwise and 2.73 in shear, from a bulk modulus of 26.2 GPa, a shear modulus of 16.3 GPa and a density of 2.19 g/cm³. Its acoustic impedance is 10.2 MRayl.", "The three waves' speeds in km/s are 5.12, 2.41 and 2.41 along a. Over all directions they range from 2.41 to 5.12.", "Debye temperature: 318 K, from a mean speed of 3.00 km/s, which is over the single crystal's directions and weights the slowest waves most.", "Cahill's model gives 0.67 W/(m K) at 300 K for the conductivity that its lattice would have as a glass, which is roughly the least that it could have.", "Slack's formula gives 8.2 W/(m K) at 300 K, for 2 atoms in the primitive cell and a Grüneisen parameter of 1.47, which is only guessed from Poisson's ratio, 0.24. No scattering of phonons was calculated."]}, "run_times": {"this_calculation": ["The learned potential PET-OMat, finite-difference Hessian to precondition DFT's relaxation, 2 runs (2 atoms): 1 s each on 4 vCPUs (AMD EPYC).", "VASP, rev-vdW-DF2 relaxation in a fixed cell for the elastic constants, 2 runs (2 atoms, 432 k-points, 1 step): 11 to 17 s each on 16 vCPUs (AMD EPYC).", "Together these used 7.6 vCPU-minutes."]}}